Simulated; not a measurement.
{"formula": "LiCoO2", "space_group": "R-3m", "property": "Seebeck coefficient against doping and temperature", "of": {"carriers": "holes"}, "method": {"name": "Boltzmann equation at a constant relaxation time, on HSE06's bands with spin–orbit coupling, as our own script fitted them to its levels and r²SCAN's", "program": "The DFT code and BoltzTraP2 26.3.1", "known_error": "In our only tests with gaps over 1 eV in r²SCAN, on three oxides and TiCoSb, whose gaps reach 2.2 eV, it fell short of all 14 measured coefficients, typically by a third."}, "notes": ["BoltzTraP2 interpolated the bands from 313 k-points that symmetry leaves distinct, and misses further points near the edges by about 1 meV.", "Each mass is that of one parabolic band with as many holes and the same conductivity or Seebeck coefficient.", "The values without an axis are for grains of all orientations side by side.", "While one sign of carrier conducts, the coefficient depends on how the relaxation time changes with energy, and not on its length. The second set of values has scattering in proportion to the density of states, which in doped crystals missed measurements by more, nearly always falling short, and sometimes had the wrong sign.", "Doping only moves the Fermi level in the static crystal's bands, which is crude at 10²¹ per cm³. Phonon drag and polarons are left out, and whether the crystal can be so doped or so heated isn't calculated.", "The remaining notes are on the crystal's structure and ground state.", "In a compound of low-spin Fe, Co or Ni without moments, the gap in r²SCAN+U can be too wide as well as too narrow."], "caution": "Some of these results are doubtful; see the notes after them.", "structure": {"cell": {"a": 2.807, "c": 14.002}, "sites": [["Li", "3a", 0, 0, 0], ["Co", "3b", 0, 0, 0.5], ["O", "6c", 0, 0, 0.2398]], "relaxed_in": "r²SCAN+U (U = 2.3 eV on Co)", "starting_structure": "a measured one from the Crystallography Open Database"}, "values": {"net_doping_per_cm3": [1e+18, 1e+19, 1e+20, 1e+21], "seebeck_coefficient_microvolt_per_K": {"300 K": [783, 585, 386, 189], "600 K": [841, 643, 445, 246], "900 K": [878, 680, 481, 283]}, "seebeck_coefficient_with_scattering_by_density_of_states_microvolt_per_K": {"300 K": [778, 580, 382, 187], "600 K": [829, 630, 432, 232], "900 K": [852, 654, 455, 255]}, "seebeck_coefficient_by_axis_microvolt_per_K": {"a": {"300 K": [781, 583, 384, 187], "600 K": [840, 642, 444, 246], "900 K": [881, 683, 485, 288]}, "c": {"300 K": [788, 590, 392, 195], "600 K": [844, 646, 447, 248], "900 K": [869, 671, 472, 273]}}, "conductivity_over_relaxation_time_1e18_per_ohm_m_s": {"300 K": [0.0083, 0.083, 0.83, 8.3], "600 K": [0.0081, 0.081, 0.81, 8.0], "900 K": [0.0074, 0.074, 0.74, 7.3]}, "conductivity_over_relaxation_time_by_axis_1e18_per_ohm_m_s": {"a": {"300 K": [0.0091, 0.091, 0.91, 9.0], "600 K": [0.0087, 0.087, 0.87, 8.6], "900 K": [0.008, 0.08, 0.8, 7.9]}, "c": {"300 K": [0.0068, 0.068, 0.68, 6.9], "600 K": [0.0069, 0.069, 0.69, 6.9], "900 K": [0.0063, 0.063, 0.63, 6.2]}}, "fermi_level_below_the_valence_band_top_eV": {"300 K": [-0.18, -0.12, -0.06, 0.01], "600 K": [-0.4, -0.28, -0.16, -0.03], "900 K": [-0.64, -0.46, -0.28, -0.09]}, "conductivity_mass_in_electron_masses": {"300 K": [3.4, 3.4, 3.4, 3.4], "600 K": [3.5, 3.5, 3.5, 3.5], "900 K": [3.8, 3.8, 3.8, 3.8]}, "seebeck_mass_in_electron_masses": {"300 K": [9.4, 9.4, 9.4, 8.7], "600 K": [7.4, 7.4, 7.4, 7.1], "900 K": [6.5, 6.6, 6.5, 6.4]}, "highest_power_factor_over_relaxation_time_1e10_W_per_m_K2_s": {"300 K": 30, "600 K": 49, "900 K": 59}, "doping_at_that_power_factor_per_cm3": {"300 K": 1e+21, "600 K": 1e+21, "900 K": 1e+21}, "seebeck_coefficient_at_that_power_factor_microvolt_per_K": {"300 K": 189, "600 K": 246, "900 K": 283}, "gap_of_these_bands_eV": 4.23}, "ground_state": {"method": "r²SCAN+U", "program": "dft", "energy_above_hull_meV_per_atom": 0, "magnetic_order": "none"}, "notes_on_the_results": {"notes": ["The bands are r²SCAN's, corrected by a fit to HSE06's own levels at 96 k-points. Near the edges the fit misses a point that is left out of it by about 11 meV, on average.", "The bands have a gap of 4.23 eV, against a gap of 1.91 eV in r²SCAN with spin–orbit coupling.", "Within 0.3 eV of their top, the valence bands have maxima at a point near k = (0.17, 0, 1.38) (one valley). Here k is in the reciprocal axes of the conventional cell. Valleys with a barrier of under 15 meV between them count as one.", "The highest power factor is sought among the dopings of 10¹⁷ to 10²¹ per cm³ that give the coefficient the carriers' own sign, and leave the Fermi level within 0.5 eV of the gap. At 300, 600 and 900 K it is still rising at one of those limits."]}, "run_times": {"this_property": ["r²SCAN single point, 2 runs (4 atoms): 6 s (256 k-points) and 7 s (1,323 k-points) on 4 vCPUs (AMD EPYC).", "r²SCAN single point with band energies, 2 runs (4 atoms, 256 k-points): 5 s (bands at 182 k-points) and 5 s (bands at 25 k-points) on 4 vCPUs (AMD EPYC).", "r²SCAN+SOC single point with band energies, 4 runs (4 atoms, 256 k-points): from 6 s (bands at 28 k-points) to 11 s (bands at 188 k-points) on 4 vCPUs, summing to 32 s.", "Gaussian-process model of a hybrid's correction to the bands, 4 runs: 1 to 2 s each on 4 vCPUs (AMD EPYC), summing to 6 s.", "HSE06+SOC single point with band energies, 3 runs (4 atoms, 196 k-points, light settings): from 16 s (bands at 28 k-points) to 19 s (bands at 20 k-points) on 16 vCPUs (AMD EPYC), summing to 53 s.", "BoltzTraP2, band interpolation and Boltzmann transport (4 atoms, 5 bands, 313 irreducible k-points): 8 s on 4 vCPUs (AMD EPYC).", "BoltzTraP2, band interpolation and search for valleys (4 atoms, 5 bands, 313 irreducible k-points): 3 s on 4 vCPUs (AMD EPYC).", "Together these used 19 vCPU-minutes."]}}